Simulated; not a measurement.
{"formula": "Ag3Zn4", "space_group": "I4/mmm", "property": "orbital make-up of the electronic states", "method": {"name": "r²SCAN, with Löwdin's projections of the states", "program": "our DFT code", "known_error": "In our tests on 61 crystals, our DFT code and VASP agreed within 0.05 eV on a centre and 1 point on a share nine times in ten, but another choice of orbitals often changes a share by 10 to 60% of itself, and typically moves a centre by 0.1 eV, or by 0.3 for an early metal's d and 0.7 for a metal's p."}, "notes": ["Our DFT code projects the states on free atoms' orbitals, made orthogonal by Löwdin's method, and our own script averages over energy, so counts and shares are approximate.", "A shell's centre is the mean energy of the middle 80% of its filled states, over all its element's atoms, and its marks are the means around their 10% and 90% points. Its count includes its share of the bonds, so a formally empty shell has one too.", "In our tests against measurement (in arXiv:1505.05245 and arXiv:2007.11150), r²SCAN put the d states of Zn and Cd 1.6 to 3.2 eV too high.", "Energies are from the Fermi level, and states are counted down to −12 eV, or −17 for Zn 3d. A shell may have gaps between its marks, so its centre is a mean and needn't be a level. Weight in a distant band can pull a mark far out, and the centre too.", "Densities of states are of both spins, and are converged to about 5%, except beside narrow peaks and in dips. Those at the Fermi level are averaged over about 0.1 eV, so beside a steep edge they take in its tail."], "caution": "Some of these results are doubtful; see the notes after them.", "values": {"filled_shells": {"Ag 4d": {"electrons_per_atom": 9.9, "centre_eV": -5.22, "lower_mark_eV": -6.6, "upper_mark_eV": -4.0}, "Zn 3d": {"electrons_per_atom": 10.0, "centre_eV": -7.88, "lower_mark_eV": -8.4, "upper_mark_eV": -7.2}}, "states_at_the_fermi_level_per_eV_per_atom": 0.24, "mean_states_per_eV_per_atom_in_ranges_from_the_fermi_level": {"−1.5 to 0 eV": 0.26, "−0.3 to 0 eV": 0.25, "0 to 0.3 eV": 0.23, "0 to 1.5 eV": 0.2}, "shares_at_the_fermi_level_percent": {"Ag 4d": 6, "Zn 3d": 1, "the rest": 92}, "states_at_the_fermi_level_per_eV_per_atom_of_its_element": {"Ag 4d": 0.036, "Zn 3d": 0.005}}, "structure": {"cell": {"a": 2.912, "c": 25.39}, "sites": [["Ag", "2a", 0, 0, 0], ["Ag", "4e", 0, 0, 0.2908], ["Zn", "4e", 0, 0, 0.1376], ["Zn", "4e", 0, 0, 0.4276]], "relaxed_in": "r²SCAN", "starting_structure": "a calculated one from the Alexandria database"}, "ground_state": {"method": "r²SCAN", "program": "our DFT code", "energy_above_hull_meV_per_atom": 29, "magnetic_order": "none"}, "notes_on_the_results": {"notes": ["Within 1.5 eV of the Fermi level the density of states, per eV and atom and averaged over about 0.1 eV, is highest (0.28) at −1.25 eV. Within 1.5 eV of the Fermi level it is lowest (0.17) at +1.00 eV.", "The rest of the states lies in shells that aren't named, such as most elements' outer s, or in no orbital, as between the atoms. At the Fermi level it is so large that the named shells are a poor description. Most metals' empty p shells aren't projected on, so their neighbours' counts and shares take in part of that weight.", "The remaining notes are on the crystal's structure and ground state.", "Another structure of this formula, one from OQMD in space group P6_3/m, lies 11 meV per atom below the crystal."]}, "run_times": {"this_property": ["Our DFT code, r²SCAN single point with density of states (7 atoms, 12×12×12 k-mesh, 23×23×23 k-mesh for the density of states): 41 s on 16 vCPUs (Intel Xeon)."]}}